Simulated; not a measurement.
{"subject": "A step of wet etching: the Si–Si bond of Si(OH)₂–Si on an edge of a ten-atom cage cut from silicon and capped with H, as on a (100) face, attacked in water by HF₂⁻ with NH₄⁺, with 3 further water molecules", "context": "The cluster is a free molecule that stands for one site of silicon, with no lattice to hold it. The etchant is met in buffered HF. Clusters and etchants are crossed systematically, so this needn't be a workable etch, and one step's rate isn't a film's etch rate.", "cluster_smiles": "O[Si:1]1(O)[SiH]2[SiH2][SiH]3[SiH2][SiH]([SiH2]2)[SiH2][SiH:2]1[SiH2]3", "etchant_smiles": "[F-:3].F.[NH4+]", "numbered_atoms": "1 is the centre, 2 leaves it, and 3 or an atom like it attacks. Protons on N, O, S and halogens are free to move, so the names are of the starting forms.", "total_charge": 0, "method": {"search": "A learned potential (OrbMol-v2), with a correction for the solvent that we fitted to DFT, searched at random for the complexes, intermediates and saddles, with protons passing directly or by way of the other molecules. It kept only paths on which the named etchant breaks the named bond, though a water may bind the centre too, and which leave the cluster's other bonds whole. So an attack by another of the molecules, on another bond or on a capping group may be faster. Most of that search ran on a quicker network that we taught to copy the potential, which then refined the lowest. All structures are closed shells, so no path by way of radicals, or of the solid's own electrons and holes, was searched.", "structures_and_vibrations": "B3LYP-D4 in PySCF, in a C-PCM continuum of water with SMD's radii (but at least 2 Å for metals), then converged the lowest candidates, followed each saddle downhill to both its ends by relaxations in short steps, and gave the vibrations, by differences of its forces. Its basis is def2-SVP on H to F, and def2-TZVP on heavier atoms without the main groups' f functions, with diffuse functions on N, chalcogens and halogens. Every structure, vibration and energy here is from DFT or beyond. ", "energies": "Final energies are single points by PySCF, in the def2-TZVPD basis with density fitting, in SMD's continuum of water at 25 °C, with SMD18's radii for Br and I and at least 2 Å for each metal. Elements past Kr have def2's scalar-relativistic core potentials, and there is no other relativity, no spin–orbit coupling and no counterpoise correction. The second continuum is C-PCM, with 1.2 times the van der Waals radii (1.32 Å for H, and at least 2.4 Å for metals) and no surface tensions. The values in a vacuum are on the same structures. There most ions with two or more negative charges don't bind their last electrons, which only the basis holds in. CCSD(T) is a composite estimate of its basis limit in a vacuum, with ωB97M-V's solvation energy added: Hartree–Fock in quadruple zeta, MP2's correlation extrapolated from triple and quadruple zeta (both by PySCF), and Psi4's DLPNO-CCSD(T) less its local MP2 in triple zeta, with its normal cut-offs, but for a tight one on pairs and looser ones on triples. The bases are jun-cc-pV(n+d)Z for H, B to F and Al to Cl, cc-pwCVnZ for the d block, and aug-cc-pwCVnZ less its highest diffuse shell for the heavier p block, with core potentials from Cu on. The d block's outer cores and the heavier p block's d shells are correlated, and other cores are frozen. On 14 small reactions of ours, the local approximation was 0.014 eV (0.6% of their mean size) from canonical CCSD(T) on average, and at most 0.04 eV (3%), and bound every complex a little too weakly.", "charges_and_bond_orders": "Charges, Wiberg's bond orders (both in intrinsic atomic orbitals) and frontier levels are ωB97M-V's in SMD. Atoms are numbered by their lines in that point's own structure, and angles are in degrees.", "free_energies": "A free energy adds to each method's energy the zero-point and thermal terms of a rigid rotor and harmonic oscillator, with Grimme's free-rotor entropy for soft modes, at 1 mol/L. Each state is the lowest arrangement that was found for it, with no symmetry number or entropy of conformers, so values are for one bond. Changes of conformer and of hydrogen bonds, the moves of protons away from an intermediate's centre or within the reactants' and products' complexes, and a metal's uptake of water are all taken to be fast.", "barriers_and_rates": "The barrier is the largest rise in free energy along the path, from the separate reactants, their complex, or any intermediate that is reached before that rise's top. B3LYP-D4, with estimated thermal terms, judges which minima off the path are so reached. But where such a minimum seemed deep enough to raise the barrier, and its way in lay within about 30 kJ/mol of that top, ωB97M-V at 25 °C settles it for all methods. Every method's barrier is along the path that is lowest by ωB97M-V, which needn't be its own lowest. Rates are Eyring's, with no tunnelling or recrossing. The continuum is that of pure water at 25 °C at every temperature, which is a rough stand-in for a hot or concentrated bath, and its own entropy is counted in the energy. Bringing molecules together costs a gas's entropy here, so a barrier from the separate reactants probably grows too fast with temperature, by roughly 15 kJ/mol in 100 K, and these rates give no reliable activation energy."}, "known_errors": "These calculations missed their check against measurements, in every method. On 31 measured rates of molecules in water, ωB97M-V's barriers are 13 kJ/mol (17%) off on average, which is over a hundredfold in rate. It orders 49 of 53 clearly different pairs of molecules' rates rightly, but its differences are about as far off as the measured ones are large. Against 19 etch rates of Si, Ge and their compounds, each taken as one site's barrier, it's 27 kJ/mol (30%) off, and orders only 16 of 21 clear pairs rightly, so it doesn't predict selectivities. Its 22 activation energies are 30 kJ/mol (51%) too low on average. No molecule tested an oxidation, fluoride's attack on Si, or any bond of Si or Ge but Si–O, and nothing tested HfO₂, ZrO₂, a low-k film or any III–V compound but AlN. For Si–Si and Si–H bonds, ωB97M-V's barriers are 4 kJ/mol (5%) off on average against five etch rates of silicon, in baths with no oxidant. In our own tests, three new searches in place of the one, with an earlier and less thorough way of following them up, moved 102 barriers by 4 kJ/mol (6%) on average, 13 of them by over 10, and by at most 26. Converging and vibrating the structures again in a triple-zeta basis on every atom moved 21 smaller cases' barriers by 1.2 kJ/mol (1.4%) on average, and by at most 4. The forces leave out the grid's response. Adding it, on a finer grid, moved 34 structures' free energies by 0.3 kJ/mol on average (0.4% of a typical barrier), and by at most 3.", "separate_reactants": {"about": "The zero of every level is the cluster alone at 1 mol/L, and the etchant together with its waters at 1 mol/L, each in the continuum. That leaves out the coming together of HF₂⁻ and NH₄⁺ from a dilute bath, whose free energy is +11 kJ/mol by ωB97M-V at 1 mol/L, from three waters round each.", "cluster": {"centre": "Si2", "centre's_charge": 1.12, "centre's_neighbours": [{"atoms": "Si2–Si11", "group": "SiH(Si)(Si), which leaves", "length_ang": 2.355, "bond_order": 0.9, "charge": -0.06}, {"atoms": "Si2–O1", "group": "OH", "length_ang": 1.664, "bond_order": 0.76, "charge": -0.9, "hydrogen_bonds_accepted": 0, "angle_from_the_leaving_atom": 111}, {"atoms": "Si2–O3", "group": "OH", "length_ang": 1.664, "bond_order": 0.76, "charge": -0.9, "hydrogen_bonds_accepted": 0, "angle_from_the_leaving_atom": 110}, {"atoms": "Si2–Si4", "group": "SiH(Si)(Si)", "length_ang": 2.343, "bond_order": 0.94, "charge": -0.01, "angle_from_the_leaving_atom": 112}], "highest_filled_eV": -8.979, "lowest_empty_eV": 0.361}, "etchant_with_its_waters": {"molecules": "HF₂⁻ + NH₄⁺ + 3 H₂O", "highest_filled_eV": -11.541}}, "mechanism": "associative: the centre takes a new group, and the bond breaks afterwards", "lowest_path_found": [{"point": "the reactants' complex", "molecules": "Si₁₀H₁₆O₂ + HF₂⁻ + NH₄⁺ + 3 H₂O", "free_energy_at_25_C_kJ_per_mol": {"ωB97M-V": 11.3, "PBE0-D3(BJ)": 4.5, "r²SCAN-D4": 5.2, "LC-ωPBE-D3(BJ)": 10.3, "ωB97M-V in C-PCM": 9.0}, "energy_without_thermal_terms_by_ωB97M-V_kJ_per_mol": -49.6, "centre": "Si2", "centre's_charge": 1.09, "centre's_neighbours": [{"atoms": "Si2–Si11", "group": "SiH(Si)(Si), which leaves", "length_ang": 2.355, "bond_order": 0.91, "charge": -0.04}, {"atoms": "Si2–O1", "group": "OH", "length_ang": 1.664, "bond_order": 0.75, "charge": -0.89, "hydrogen_bonds_accepted": 1, "angle_from_the_leaving_atom": 110}, {"atoms": "Si2–O3", "group": "OH", "length_ang": 1.659, "bond_order": 0.77, "charge": -0.9, "hydrogen_bonds_accepted": 1, "angle_from_the_leaving_atom": 110}, {"atoms": "Si2–Si4", "group": "SiH(Si)(Si)", "length_ang": 2.343, "bond_order": 0.94, "charge": -0.01, "angle_from_the_leaving_atom": 112}]}, {"point": "saddle 1", "what": "Between the two ends of its descents, Si2–F13 forms.", "unstable_mode_per_cm": "87i", "that_mode_mostly_changes": ["Si2–F13"], "free_energy_at_25_C_kJ_per_mol": {"ωB97M-V": 48.4, "PBE0-D3(BJ)": 55.0, "r²SCAN-D4": 48.4, "LC-ωPBE-D3(BJ)": 50.7, "ωB97M-V in C-PCM": 57.8}, "energy_without_thermal_terms_by_ωB97M-V_kJ_per_mol": -21.7, "centre": "Si2", "centre's_charge": 1.11, "centre's_neighbours": [{"atoms": "Si2–Si11", "group": "SiH(Si)(Si), which leaves", "length_ang": 2.349, "bond_order": 0.91, "charge": -0.01}, {"atoms": "Si2–O1", "group": "OH", "length_ang": 1.685, "bond_order": 0.71, "charge": -0.86, "hydrogen_bonds_accepted": 1, "angle_from_the_leaving_atom": 124}, {"atoms": "Si2–O3", "group": "OH", "length_ang": 1.714, "bond_order": 0.65, "charge": -0.88, "hydrogen_bonds_accepted": 1, "angle_from_the_leaving_atom": 97}, {"atoms": "Si2–Si4", "group": "SiH(Si)(Si)", "length_ang": 2.346, "bond_order": 0.91, "charge": -0.01, "angle_from_the_leaving_atom": 113}, {"atoms": "Si2–F13", "group": "F", "length_ang": 2.341, "bond_order": 0.16, "charge": -0.66, "hydrogen_bonds_accepted": 2, "angle_from_the_leaving_atom": 81}]}, {"point": "intermediate 1", "what": "an adduct", "molecules": "Si₁₀H₁₆O₂F⁻ + HF + NH₄⁺ + 3 H₂O", "free_energy_at_25_C_kJ_per_mol": {"ωB97M-V": 40.4, "PBE0-D3(BJ)": 46.7, "r²SCAN-D4": 40.2, "LC-ωPBE-D3(BJ)": 46.1, "ωB97M-V in C-PCM": 41.8}, "energy_without_thermal_terms_by_ωB97M-V_kJ_per_mol": -31.5, "centre": "Si2", "centre's_charge": 1.18, "centre's_neighbours": [{"atoms": "Si2–Si11", "group": "SiH(Si)(Si), which leaves", "length_ang": 2.368, "bond_order": 0.88, "charge": -0.03}, {"atoms": "Si2–O1", "group": "OH", "length_ang": 1.781, "bond_order": 0.55, "charge": -0.89, "hydrogen_bonds_accepted": 1, "angle_from_the_leaving_atom": 94}, {"atoms": "Si2–O3", "group": "OH", "length_ang": 1.727, "bond_order": 0.65, "charge": -0.84, "hydrogen_bonds_accepted": 2, "angle_from_the_leaving_atom": 125}, {"atoms": "Si2–Si4", "group": "SiH(Si)(Si)", "length_ang": 2.361, "bond_order": 0.88, "charge": -0.03, "angle_from_the_leaving_atom": 113}, {"atoms": "Si2–F14", "group": "F", "length_ang": 1.805, "bond_order": 0.41, "charge": -0.67, "hydrogen_bonds_accepted": 0, "angle_from_the_leaving_atom": 88}]}, {"point": "saddle 2", "what": "Between the two ends of its descents, Si2–Si11 breaks.", "unstable_mode_per_cm": "52i", "that_mode_mostly_changes": ["Si2–Si11"], "free_energy_at_25_C_kJ_per_mol": {"ωB97M-V": 44.0, "PBE0-D3(BJ)": 42.0, "r²SCAN-D4": 39.1, "LC-ωPBE-D3(BJ)": 60.3, "ωB97M-V in C-PCM": 42.9}, "energy_without_thermal_terms_by_ωB97M-V_kJ_per_mol": -24.5, "centre": "Si2", "centre's_charge": 1.47, "centre's_neighbours": [{"atoms": "Si2–Si11", "group": "SiH(Si)(Si), which leaves", "length_ang": 3.014, "bond_order": 0.34, "charge": -0.38}, {"atoms": "Si2–O1", "group": "OH", "length_ang": 1.676, "bond_order": 0.7, "charge": -0.86, "hydrogen_bonds_accepted": 1, "angle_from_the_leaving_atom": 84}, {"atoms": "Si2–O3", "group": "OH", "length_ang": 1.674, "bond_order": 0.7, "charge": -0.85, "hydrogen_bonds_accepted": 1, "angle_from_the_leaving_atom": 83}, {"atoms": "Si2–Si4", "group": "SiH(Si)(Si)", "length_ang": 2.335, "bond_order": 0.9, "charge": -0.04, "angle_from_the_leaving_atom": 87}, {"atoms": "Si2–F14", "group": "F", "length_ang": 1.665, "bond_order": 0.54, "charge": -0.62, "hydrogen_bonds_accepted": 0, "angle_from_the_leaving_atom": 173}]}, {"point": "intermediate 2", "what": "an intermediate with the bond broken and a new group on the centre", "molecules": "Si₁₀H₁₆O₂F⁻ + HF + NH₄⁺ + 3 H₂O", "free_energy_at_25_C_kJ_per_mol": {"ωB97M-V": 27.6, "PBE0-D3(BJ)": 27.8, "r²SCAN-D4": 19.7, "LC-ωPBE-D3(BJ)": 49.7, "ωB97M-V in C-PCM": 31.6}, "energy_without_thermal_terms_by_ωB97M-V_kJ_per_mol": -33.7, "centre": "Si2", "centre's_charge": 1.59, "centre's_neighbours": [{"atoms": "Si2–Si11", "group": "SiH(Si)(Si), which leaves", "length_ang": 4.23, "bond_order": 0, "charge": -0.42}, {"atoms": "Si2–O1", "group": "OH", "length_ang": 1.632, "bond_order": 0.79, "charge": -0.9, "hydrogen_bonds_accepted": 1, "angle_from_the_leaving_atom": 102}, {"atoms": "Si2–O3", "group": "OH", "length_ang": 1.643, "bond_order": 0.74, "charge": -0.88, "hydrogen_bonds_accepted": 1, "angle_from_the_leaving_atom": 44}, {"atoms": "Si2–Si4", "group": "SiH(Si)(Si)", "length_ang": 2.334, "bond_order": 0.91, "charge": -0.06, "angle_from_the_leaving_atom": 83}, {"atoms": "Si2–F14", "group": "F", "length_ang": 1.63, "bond_order": 0.61, "charge": -0.59, "hydrogen_bonds_accepted": 0, "angle_from_the_leaving_atom": 142}]}, {"point": "saddle 3", "what": "Between the two ends of its descents, H20 moves from O3 to Si11, H35 moves from F13 to O18 and H44 moves from O18 to O3.", "unstable_mode_per_cm": "852i", "that_mode_mostly_changes": ["O3–H20", "Si11–H20"], "free_energy_at_25_C_kJ_per_mol": {"ωB97M-V": 36.7, "PBE0-D3(BJ)": 33.2, "r²SCAN-D4": 18.3, "LC-ωPBE-D3(BJ)": 54.8, "ωB97M-V in C-PCM": 39.1}, "energy_without_thermal_terms_by_ωB97M-V_kJ_per_mol": -15.8, "centre": "Si2", "centre's_charge": 1.61, "centre's_neighbours": [{"atoms": "Si2–Si11", "group": "SiH(Si)(Si), which leaves", "length_ang": 4.21, "bond_order": 0, "charge": -0.23}, {"atoms": "Si2–O1", "group": "OH", "length_ang": 1.637, "bond_order": 0.78, "charge": -0.93, "hydrogen_bonds_accepted": 0, "angle_from_the_leaving_atom": 145}, {"atoms": "Si2–O3", "group": "OH", "length_ang": 1.621, "bond_order": 0.81, "charge": -0.94, "hydrogen_bonds_accepted": 2, "angle_from_the_leaving_atom": 37}, {"atoms": "Si2–Si4", "group": "SiH(Si)(Si)", "length_ang": 2.34, "bond_order": 0.88, "charge": -0.09, "angle_from_the_leaving_atom": 81}, {"atoms": "Si2–F14", "group": "F", "length_ang": 1.633, "bond_order": 0.6, "charge": -0.6, "hydrogen_bonds_accepted": 0, "angle_from_the_leaving_atom": 104}], "other_changing_bonds": [{"atoms": "O3–H20", "length_ang": 1.226, "bond_order": 0.4}, {"atoms": "Si11–H20", "length_ang": 1.862, "bond_order": 0.51}, {"atoms": "F13–H35", "length_ang": 1.064, "bond_order": 0.49}, {"atoms": "O18–H35", "length_ang": 1.312, "bond_order": 0.33}]}, {"point": "the products' complex", "molecules": "Si₁₀H₁₇O₂F + F⁻ + NH₄⁺ + 3 H₂O", "free_energy_at_25_C_kJ_per_mol": {"ωB97M-V": -81.3, "PBE0-D3(BJ)": -61.7, "r²SCAN-D4": -79.4, "LC-ωPBE-D3(BJ)": -66.3, "ωB97M-V in C-PCM": -78.7}, "energy_without_thermal_terms_by_ωB97M-V_kJ_per_mol": -146.7, "centre": "Si2", "centre's_charge": 1.6, "centre's_neighbours": [{"atoms": "Si2–Si11", "group": "SiH₂(Si)(Si), which leaves", "length_ang": 4.272, "bond_order": 0, "charge": 0.2}, {"atoms": "Si2–O1", "group": "OH", "length_ang": 1.63, "bond_order": 0.79, "charge": -0.91, "hydrogen_bonds_accepted": 1}, {"atoms": "Si2–O3", "group": "OH", "length_ang": 1.622, "bond_order": 0.81, "charge": -0.94, "hydrogen_bonds_accepted": 0}, {"atoms": "Si2–Si4", "group": "SiH(Si)(Si)", "length_ang": 2.338, "bond_order": 0.91, "charge": -0.06}, {"atoms": "Si2–F14", "group": "F", "length_ang": 1.638, "bond_order": 0.59, "charge": -0.6, "hydrogen_bonds_accepted": 0}]}], "barrier": {"at_25_C_kJ_per_mol": {"ωB97M-V": 48.4, "PBE0-D3(BJ)": 55.0, "r²SCAN-D4": 48.4, "LC-ωPBE-D3(BJ)": 60.3, "ωB97M-V in C-PCM": 57.8}, "range_over_the_methods_kJ_per_mol": 11.9, "that_range_as_percent_of_ωB97M-V's_barrier": 25, "by_ωB97M-V_it_runs": "from the separate reactants to saddle 1", "its_parts_by_ωB97M-V_kJ_per_mol": {"energy_in_a_vacuum": -7.4, "the_continuum": -14.3, "zero_point_energy": 11.2, "thermal_enthalpy": -2.0, "minus_T_times_entropy": 60.9}, "the_same_rise_by_the_structures'_B3LYP-D4_kJ_per_mol": 60.7}, "rates": [{"celsius": 25, "barrier_by_ωB97M-V_kJ_per_mol": 48.4, "log10_of_the_rate_per_second_with_1_mol_per_L_of_etchant_with_its_parts_together": {"ωB97M-V": 4.3, "PBE0-D3(BJ)": 3.2, "r²SCAN-D4": 4.3, "LC-ωPBE-D3(BJ)": 2.2, "ωB97M-V in C-PCM": 2.7}}, {"celsius": 80, "barrier_by_ωB97M-V_kJ_per_mol": 60.2, "log10_of_the_rate_per_second_with_1_mol_per_L_of_etchant_with_its_parts_together": {"ωB97M-V": 4.0, "PBE0-D3(BJ)": 3.0, "r²SCAN-D4": 4.0, "LC-ωPBE-D3(BJ)": 2.2, "ωB97M-V in C-PCM": 2.6}}], "net_reaction": {"about": "That bond's reaction with the neutral reagent, between separate molecules in the continuum with no explicit water, each at 1 mol/L but for water, which is pure. Against eight measured equilibria, ωB97M-V's net reactions are 28 kJ/mol (109%) too favourable for the four in which HF replaces a borate's OH, and 6 (47%) off on average for the rest. Against the NBS tables (Wagman et al., J. Phys. Chem. Ref. Data 11, Suppl. 2, 1982), ωB97M-V in SMD hydrates a lone HF 14 kJ/mol (43%) too weakly, and a water 4 kJ/mol (16%) too strongly, which by itself makes the side with HF too high.", "smiles": "F + O[Si]1(O)[SiH]2[SiH2][SiH]3[SiH2][SiH]([SiH2]2)[SiH2][SiH]1[SiH2]3 >> O[Si](O)(F)[SiH]1[SiH2][SiH]2[SiH2][SiH2][SiH2][SiH]([SiH2]2)[SiH2]1", "free_energy_at_25_C_kJ_per_mol": {"ωB97M-V": -111.2, "PBE0-D3(BJ)": -87.9, "r²SCAN-D4": -109.1, "LC-ωPBE-D3(BJ)": -92.9, "CCSD(T)": -101.7, "ωB97M-V in C-PCM": -108.2}, "energy_without_thermal_terms_by_ωB97M-V_kJ_per_mol": -145.4}, "other_saddles_or_held_points": {"about": "These are the structures' own B3LYP-D4 energies, with no thermal terms, above the reactants' complex. None is on the paths above.", "list": [{"between": ["intermediate 1", "an adduct"], "is_a_saddle": true, "energy_kJ_per_mol": 50.9, "changing_bonds_ang": ["O–H 1.26", "F–H 1.20", "O–H 1.16", "O–H 1.16"]}, {"between": ["intermediate 2", "an adduct"], "is_a_saddle": true, "energy_kJ_per_mol": 67.8, "changing_bonds_ang": ["Si–Si 2.95", "O–H 1.36", "F–H 1.03"]}]}, "starts_in_the_search": 10087, "series": ["A bond on an edge of a ten-atom cage cut from silicon and capped with H, as on a (100) face, in which what changes is the centre's groups", "Si–Si bonds of a centre with OH in cages cut from silicon, in which what changes is the site", "M(OH)₂–M′ in a ten-atom cage, as on a (100) face, in which what changes is the elements", "Si(OH)₂–Si on an edge of a ten-atom cage cut from silicon and capped with H, as on a (100) face with each etchant"], "structures_ang": {"the separate cluster": ["O 3.555 0.359 -0.351", "Si 2.045 0.842 -0.855", "O 2.138 2.064 -1.981", "Si 0.986 1.760 1.022", "Si -1.147 2.486 0.368", "Si -2.376 0.683 -0.498", "Si -2.572 -0.973 1.155", "Si -0.442 -1.725 1.794", "Si 0.789 0.082 2.650", "Si 0.649 -2.627 -0.079", "Si 0.848 -0.983 -1.741", "Si -1.282 -0.225 -2.367", "H 4.084 -0.214 -0.927", "H 2.368 1.843 -2.897", "H 1.786 2.905 1.550", "H -1.023 3.558 -0.659", "H -1.868 3.056 1.539", "H -3.735 1.155 -0.897", "H -3.371 -2.116 0.630", "H -3.288 -0.421 2.339", "H -0.577 -2.775 2.846", "H 0.098 0.624 3.853", "H 2.142 -0.377 3.068", "H -0.129 -3.788 -0.594", "H 2.000 -3.118 0.308", "H 1.570 -1.532 -2.928", "H -2.090 -1.351 -2.914", "H -1.156 0.807 -3.433"], "the reactants' complex": ["O -0.900 1.646 0.112", "Si -0.174 0.172 -0.156", "O -1.128 -0.801 -1.102", "Si 1.778 0.618 -1.374", "Si 2.847 -1.428 -1.793", "Si 3.340 -2.502 0.236", "Si 4.738 -1.113 1.513", "Si 3.661 0.926 1.955", "Si 3.166 1.994 -0.078", "Si 1.685 0.503 3.152", "Si 0.279 -0.891 1.895", "Si 1.364 -2.919 1.435", "F -4.437 -0.047 0.976", "F -2.997 1.584 1.701", "N -2.808 0.712 -2.876", "O -3.049 -2.144 0.121", "O -5.269 0.520 -1.507", "O -1.522 3.151 -2.126", "H -1.679 1.668 0.725", "H -1.834 -1.349 -0.645", "H 1.428 1.291 -2.659", "H 1.967 -2.295 -2.625", "H 4.110 -1.202 -2.550", "H 4.038 -3.791 -0.041", "H 6.008 -0.863 0.775", "H 5.082 -1.787 2.797", "H 4.559 1.798 2.768", "H 4.434 2.280 -0.806", "H 2.487 3.293 0.183", "H 2.026 -0.139 4.453", "H 0.988 1.786 3.448", "H -0.990 -1.145 2.639", "H 1.697 -3.631 2.700", "H 0.465 -3.801 0.640", "H -3.683 0.813 1.366", "H -2.178 0.052 -2.379", "H -2.418 1.671 -2.760", "H -2.867 0.468 -3.869", "H -3.756 0.665 -2.433", "H -3.591 -1.415 0.512", "H -2.717 -2.651 0.878", "H -5.008 0.340 -0.572", "H -5.772 1.347 -1.474", "H -2.098 3.892 -1.882", "H -1.277 2.724 -1.272"], "saddle 1": ["O -1.441 0.484 2.198", "Si -0.235 0.536 1.022", "O -0.148 2.243 0.886", "Si 1.919 -0.080 1.718", "Si 2.485 -2.272 1.125", "Si 2.155 -2.577 -1.176", "Si 3.591 -1.101 -2.307", "Si 3.055 1.118 -1.752", "Si 3.363 1.373 0.564", "Si 0.837 1.517 -2.422", "Si -0.614 0.083 -1.251", "Si -0.033 -2.098 -1.872", "F -0.669 -1.760 1.169", "F -4.341 1.974 -0.576", "N -2.146 3.684 -0.439", "O -3.961 0.365 1.124", "O -0.667 -2.858 3.554", "O -3.175 -2.116 0.523", "H -1.554 -0.413 2.553", "H -1.385 3.178 0.078", "H 2.087 0.130 3.188", "H 3.940 -2.480 1.391", "H 1.755 -3.290 1.923", "H 2.509 -3.977 -1.557", "H 5.008 -1.384 -1.937", "H 3.466 -1.298 -3.780", "H 3.972 2.042 -2.482", "H 4.791 1.076 0.876", "H 3.110 2.787 0.960", "H 0.754 1.268 -3.891", "H 0.482 2.946 -2.199", "H -2.018 0.386 -1.654", "H -0.038 -2.175 -3.364", "H -1.001 -3.118 -1.392", "H -1.813 3.935 -1.376", "H -4.169 1.229 0.166", "H -2.397 4.541 0.066", "H -2.985 3.070 -0.520", "H 0.064 2.733 1.696", "H -3.777 -0.561 0.791", "H -3.115 0.600 1.578", "H -1.597 -2.809 3.816", "H -0.645 -2.469 2.641", "H -2.203 -2.030 0.732", "H -3.215 -2.430 -0.393"], "intermediate 1": ["O -0.764 -1.033 -0.305", "Si -0.237 0.600 -0.782", "O -1.339 0.567 -2.112", "Si -0.839 1.495 1.318", "Si -0.338 -0.061 3.000", "Si 1.933 -0.653 2.874", "Si 3.209 1.284 3.241", "Si 2.742 2.869 1.572", "Si 0.459 3.405 1.724", "Si 3.352 1.933 -0.496", "Si 2.055 0.023 -0.911", "Si 2.546 -1.529 0.781", "F -3.935 -3.041 -1.491", "F 0.199 2.259 -1.342", "N -2.142 -1.860 -3.287", "O 0.127 -3.100 -2.081", "O -3.965 0.830 -1.195", "O -3.297 -1.440 0.119", "H -0.446 -1.759 -0.879", "H -1.231 1.341 -2.688", "H -2.287 1.862 1.412", "H -1.188 -1.280 2.889", "H -0.575 0.506 4.361", "H 2.251 -1.649 3.943", "H 2.898 1.852 4.584", "H 4.662 0.945 3.231", "H 3.562 4.092 1.828", "H 0.125 4.506 0.777", "H 0.224 3.941 3.099", "H 3.204 2.943 -1.581", "H 4.806 1.601 -0.417", "H 2.453 -0.568 -2.228", "H 1.845 -2.824 0.554", "H 4.006 -1.837 0.835", "H 1.041 -3.007 -2.392", "H -2.932 -2.281 -2.759", "H -3.650 -2.315 -0.717", "H -1.300 -2.439 -3.114", "H -2.358 -1.825 -4.288", "H -1.937 -0.903 -2.921", "H 0.082 -3.992 -1.702", "H -3.999 1.628 -0.646", "H -3.055 0.821 -1.572", "H -2.294 -1.315 -0.001", "H -3.673 -0.592 -0.235"], "saddle 2": ["O -1.529 -1.306 -0.793", "Si -1.173 0.330 -0.720", "O -1.341 1.099 0.758", "Si 0.114 1.303 -2.408", "Si 1.494 3.014 -1.576", "Si 3.506 2.262 -0.636", "Si 4.608 0.937 -2.229", "Si 3.331 -0.979 -2.683", "Si 1.301 -0.306 -3.646", "Si 2.807 -2.090 -0.688", "Si 1.407 -0.634 0.503", "Si 2.954 0.969 1.239", "F -2.799 0.537 4.252", "F -2.692 0.787 -1.227", "N -1.613 -1.692 3.073", "O -5.304 -0.299 1.248", "O -3.410 -2.248 0.951", "O -3.571 1.480 2.224", "H -0.775 -1.895 -0.642", "H -0.574 1.068 1.348", "H -0.808 1.968 -3.388", "H 1.785 3.934 -2.715", "H 0.726 3.804 -0.571", "H 4.353 3.448 -0.307", "H 5.946 0.535 -1.709", "H 4.842 1.715 -3.481", "H 4.061 -1.839 -3.664", "H 0.422 -1.493 -3.854", "H 1.556 0.283 -4.994", "H 2.092 -3.349 -1.064", "H 4.074 -2.528 -0.023", "H 1.151 -1.415 1.783", "H 2.339 1.896 2.239", "H 4.215 0.471 1.874", "H -3.675 -3.160 0.759", "H -1.989 -0.861 3.577", "H -5.660 -0.058 0.379", "H -1.474 -2.463 3.735", "H -2.288 -1.979 2.328", "H -4.686 -1.053 1.077", "H -0.709 -1.459 2.640", "H -2.796 -1.981 0.224", "H -3.173 0.983 3.342", "H -2.786 1.400 1.623", "H -4.258 0.861 1.842"], "intermediate 2": ["O -2.493 -0.808 -0.852", "Si -1.944 0.722 -0.714", "O -1.457 1.104 0.808", "Si -0.406 1.167 -2.412", "Si 0.871 3.081 -1.908", "Si 3.019 2.694 -1.040", "Si 4.047 0.993 -2.286", "Si 2.871 -1.003 -1.916", "Si 0.817 -0.749 -3.016", "Si 2.701 -1.441 0.387", "Si 1.566 0.230 1.594", "Si 2.995 2.057 1.221", "F -3.627 -1.116 3.135", "F -3.235 1.700 -0.896", "N -1.050 -2.096 2.343", "O -4.482 -1.713 0.610", "O -1.114 -3.140 -0.251", "O -3.026 1.164 2.951", "H -3.276 -1.122 -0.300", "H -0.526 0.804 1.097", "H -1.271 1.508 -3.582", "H 1.013 3.842 -3.184", "H 0.078 3.939 -0.981", "H 3.778 3.968 -1.233", "H 5.464 0.846 -1.844", "H 4.072 1.326 -3.740", "H 3.579 -2.120 -2.615", "H -0.054 -1.945 -2.842", "H 1.092 -0.623 -4.477", "H 1.991 -2.757 0.492", "H 4.108 -1.741 0.812", "H 2.042 -0.157 2.984", "H 2.548 3.261 1.990", "H 4.436 1.882 1.594", "H -1.504 -2.321 -0.630", "H -0.612 -2.705 3.042", "H -5.324 -1.264 0.435", "H -0.485 -1.235 2.237", "H -1.082 -2.578 1.410", "H -4.273 -1.512 1.548", "H -2.004 -1.837 2.653", "H -0.213 -3.182 -0.606", "H -3.385 -0.065 3.067", "H -2.446 1.218 2.137", "H -3.798 1.727 2.776"], "saddle 3": ["O -3.005 -1.162 -0.837", "Si -1.416 -1.535 -0.716", "O -0.826 -1.149 0.744", "Si -0.178 -0.650 -2.493", "Si 0.261 1.631 -2.099", "Si 2.378 2.142 -1.218", "Si 3.988 1.018 -2.501", "Si 3.748 -1.290 -2.160", "Si 1.694 -1.951 -3.081", "Si 3.890 -1.793 0.128", "Si 2.170 -0.750 1.346", "Si 2.628 1.538 1.038", "F -3.016 0.188 3.777", "F -1.425 -3.160 -0.871", "N -1.536 1.480 1.630", "O -5.224 0.785 2.245", "O -3.825 1.268 -0.016", "O -2.029 -1.822 2.985", "H -3.316 -0.253 -0.579", "H 0.382 -1.071 0.936", "H -1.098 -0.704 -3.670", "H 0.134 2.339 -3.406", "H -0.813 2.169 -1.216", "H 2.561 3.616 -1.392", "H 5.353 1.453 -2.090", "H 3.836 1.348 -3.948", "H 4.812 -2.012 -2.923", "H 1.408 -3.374 -2.742", "H 1.814 -1.879 -4.567", "H 3.819 -3.282 0.249", "H 5.274 -1.424 0.561", "H 2.593 -0.984 2.779", "H 1.662 2.377 1.815", "H 3.987 2.010 1.449", "H -2.568 -0.720 3.449", "H -1.125 0.570 1.336", "H -4.491 0.525 2.843", "H -1.917 1.374 2.580", "H -0.831 2.222 1.603", "H -5.806 0.011 2.207", "H -2.319 1.686 0.977", "H -4.279 1.862 -0.633", "H -1.360 -2.158 3.604", "H -1.541 -1.606 2.131", "H -4.446 1.119 0.745"], "the products' complex": ["O -2.470 -0.531 -0.636", "Si -2.084 0.995 -1.060", "O -1.684 1.961 0.179", "Si -0.492 1.105 -2.769", "Si 0.736 3.074 -2.407", "Si 2.509 2.780 -0.899", "Si 3.948 1.200 -1.869", "Si 2.891 -0.895 -1.888", "Si 0.870 -0.789 -3.089", "Si 2.641 -1.577 0.342", "Si 1.188 -0.114 1.451", "Si 1.914 2.111 1.275", "F -2.585 -1.006 3.237", "F -3.441 1.651 -1.701", "N -1.116 -3.046 2.497", "O -4.192 -1.083 1.237", "O -1.214 -2.968 -0.315", "O -1.801 1.394 2.739", "H -3.170 -0.709 0.075", "H -0.138 -0.292 0.820", "H -1.264 1.265 -4.037", "H 1.335 3.521 -3.697", "H -0.188 4.147 -1.946", "H 3.225 4.086 -0.782", "H 5.219 1.103 -1.098", "H 4.286 1.626 -3.256", "H 3.756 -1.882 -2.600", "H 0.073 -2.025 -2.854", "H 1.241 -0.774 -4.533", "H 2.110 -2.968 0.406", "H 3.985 -1.571 0.986", "H 1.064 -0.487 2.888", "H 0.905 3.044 1.845", "H 3.150 2.234 2.101", "H -1.563 -2.071 -0.524", "H -1.553 -3.914 2.820", "H -4.870 -0.400 1.350", "H -0.165 -3.000 2.877", "H -1.079 -3.047 1.450", "H -3.625 -1.043 2.064", "H -1.686 -2.210 2.833", "H -0.380 -3.038 -0.801", "H -2.101 0.462 2.955", "H -1.755 1.702 1.149", "H -2.431 1.977 3.186"]}, "run_times": ["search by a learned potential (OrbMol-v2) plus a model of solvation (45 atoms): 1,357 s on 32 vCPUs (AMD EPYC).", "convergence of saddles, with the descents to their ends, by B3LYP-D4 in C-PCM water, in PySCF, 6 runs (45 atoms): 2,183 to 7,677 s each on 32 vCPUs (AMD EPYC, Intel Xeon).", "relaxation of the lowest candidates by B3LYP-D4 in C-PCM water, in PySCF, 5 runs (45 atoms): 1,389 to 2,998 s each on 32 vCPUs (AMD EPYC).", "vibrations by B3LYP-D4 in C-PCM water, in PySCF, 29 runs (28 to 45 atoms): 949 to 3,632 s each on 32 vCPUs (AMD EPYC, Intel Xeon).", "def2-TZVPD single points in PySCF, in four functionals in SMD water, and in ωB97M-V also in C-PCM and a vacuum, 12 runs (45 atoms): 1,095 to 2,948 s each on 16 vCPUs (AMD EPYC, Intel Xeon).", "search by a learned potential (OrbMol-v2) plus a model of solvation, 3 runs (17 to 30 atoms): 92 to 809 s each on 16 vCPUs (AMD EPYC).", "relaxation of the lowest candidates by B3LYP-D4 in C-PCM water, in PySCF, 2 runs (28 to 30 atoms): 405 to 910 s each on 16 vCPUs (AMD EPYC).", "relaxation of the lowest candidates by B3LYP-D4 in C-PCM water, in PySCF, 2 runs (2 to 17 atoms): 12 to 150 s each on 4 vCPUs (AMD EPYC).", "vibrations by B3LYP-D4 in C-PCM water, in PySCF (17 atoms): 161 s on 16 vCPUs (AMD EPYC).", "search by a learned potential (OrbMol-v2) plus a model of solvation (2 atoms): 11 s on 4 vCPUs (AMD EPYC).", "vibrations by B3LYP-D4 in C-PCM water, in PySCF (2 atoms): 7 s on 4 vCPUs (AMD EPYC).", "def2-TZVPD single points in PySCF, in four functionals in SMD water, and in ωB97M-V also in C-PCM and a vacuum, 2 runs (28 to 30 atoms): 810 to 991 s each on 8 vCPUs (AMD EPYC, Intel Xeon).", "def2-TZVPD single points in PySCF, in four functionals in SMD water, and in ωB97M-V also in C-PCM and a vacuum, 2 runs (2 to 17 atoms): 11 to 171 s each on 4 vCPUs (AMD EPYC)."]}